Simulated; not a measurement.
{"property": "how strain changes a hop's barrier", "host": "fluorite-type CaF2", "formula": "CaF2", "defect": "an interstitial Co", "symbol": "Co_i", "method": "Plane-wave PAW DFT, in a supercell of 120 sites with one k-point away from Γ, Gaussian smearing of 0.01 eV and no symmetry, at 0 K and without vibrations, dispersion or spin–orbit coupling. The starts are the lowest form and the highest saddle of the lowest path for long-range travel that a search with elastic bands had found in r²SCAN, without strain and with an older build. r²SCAN relaxed the atoms to 0.005 eV/Å without strain, and to 0.01 at each strain of the series. The saddle, to twice those forces, came from a minimum-mode search that tested its curvature and order once but not its ends, and was mostly followed by relaxations across that mode and our own Newton steps along it. HSE06 and PBEsol each moved the atoms again, without strain. Each method has its own lattice and elastic constants, and its cutoff's middle is 570 eV in r²SCAN, 510 eV in HSE06 and 510 eV in PBEsol. Each relaxed cell was searched for lower electronic states, with an open shell's net spin held. A strained one starts from the unstrained structure and magnetic order, so another form may come lower under strain. Dipoles come from the stress less the perfect supercell's, averaged over the defect's own symmetry. Charged formation energies have Kumagai and Oba's correction, with r²SCAN's static permittivity and its slope in the strain. Their dipoles take the band edge's own slope, in place of the program's estimated offset. A barrier is a plain difference of energies.", "known_error": "This kind missed its check against measurements. The main methods missed five measured migration volumes, all small, by 93% of their mean size on average. Only one was in a host with a gap, germanium, where r²SCAN has the right sign but over twice the size. No saddle's anisotropy was checked. A migration volume can depend on the supercell's size, mostly in oxides and Ge. In r²SCAN a larger supercell changed 13 of 77 migration volumes by over 10% and 0.5 Å³, with a median of 19% among those. Ten of them were among the 32 in oxides, and two among the five in Ge.", "definitions": "Strain and stress are positive in tension. The conventional cell's a lies along x and its b in the plane of x and y, and tensors are listed as xx, yy, zz, yz, xz and xy. The elastic dipole is minus the formation energy's slope in the strain, with the atoms' chemical potentials fixed. The relaxation volume is that energy's slope in the pressure, where 1 Å³ is 6.24 meV/GPa. It's the crystal's change of volume at a fixed number of sites. An atom's listed neighbours are only its nearest, and may leave out bonds that are over about a tenth longer. A charged defect's values depend on where its electrons go, and have the Fermi level tied to the valence band's top unless they name the conduction band. Where a strain splits either edge, dipoles and slopes take its mean. The barrier is the saddle's energy over the lowest form's, which needn't lie beside it, and leaves out the defect's formation. The migration dipole is the saddle's less the mean over the lowest form's orientations, and a positive migration volume means that pressure raises the barrier. Under biaxial strain the crystal is a film on the named plane with a free face, and under uniaxial stress a bar along the named direction with free sides, both by linear elasticity. Slopes are for the printed orientation under each equivalent plane or direction. The series takes at each sign the one that lowers the energy most, as if the defect could turn, and does so for the form and the saddle separately, so it gives the easiest copy of this hop, which needn't be enough for long-range travel. The barrier's slopes hold only while a strain splits the lowest form's orientations by less than kT.", "notes": ["This charge needn't be the stable one at a given Fermi level.", "All the methods share a supercell and k-point that needn't have the host's symmetry. Where an unpaired electron has nearly equal orbitals to choose from, that can pick one or turn the dipole."], "host_crystal": {"space_group": "Fm-3m", "a_b_c_Å": {"r²SCAN": [5.438, 5.438, 5.438], "HSE06": [5.468, 5.468, 5.468], "PBEsol": [5.42, 5.42, 5.42]}, "volume_per_atom_Å3": {"r²SCAN": 13.4, "HSE06": 13.62, "PBEsol": 13.27}, "bulk_modulus_GPa": {"r²SCAN": 89, "HSE06": 83, "PBEsol": 86}, "elastic_constants_in_r²SCAN_GPa": {"C11": 172, "C12": 48, "C44": 35}, "band_gap_eV": {"r²SCAN": 8.03, "HSE06": 9.34, "PBEsol": 7.24}, "gap_under_pressure_meV_per_GPa": {"r²SCAN": 67.1, "HSE06": 76.0, "PBEsol": 67.5}}, "lowest_form": {"charge": 1, "net_spin_μB": 2, "structure_in_r²SCAN": {"point_group_within_0.04_Å": "-3m", "in_words": "One Co lies between the sites, with 6 F at 2.22 to 2.23 Å, 2 F at 2.48 Å and 6 Ca at 2.86 Å. The largest moments, in μB, are 1.88 on Co.", "nearest_atoms_Å": ["Co 0.00 0.00 0.00", "F 1.30 -1.23 1.30", "F -1.30 1.23 -1.30", "F -1.30 -1.30 1.23", "F 1.30 1.30 -1.23", "F 1.24 -1.31 -1.31", "F -1.24 1.31 1.31", "F -1.43 -1.44 -1.44", "F 1.43 1.44 1.44", "Ca -0.04 -2.86 -0.04", "Ca 2.86 0.04 0.04", "Ca -2.86 -0.04 -0.04", "Ca 0.04 2.86 0.04", "Ca -0.04 -0.04 -2.86", "Ca 0.04 0.04 2.86"]}, "Bader_charges_and_volumes_in_r²SCAN": "Co +0.84 e and 10.4 Å³; the perfect host's Ca +1.69 e and 11.3 Å³; the perfect host's F -0.85 e and 14.4 Å³", "elastic_dipole_eV": {"r²SCAN": [5.4, 5.4, 5.4, 1.8, 1.8, 1.8], "HSE06": [5.3, 5.3, 5.3, 1.7, 1.7, 1.7], "PBEsol": [5.3, 5.3, 5.3, 1.9, 1.9, 1.9]}, "relaxation_volume_Å3": {"r²SCAN": 9.6, "HSE06": 10.2, "PBEsol": 9.9}, "relaxation_volume_with_the_Fermi_level_at_the_conduction_band_Å3": {"r²SCAN": 20.4, "HSE06": 22.3, "PBEsol": 20.7}}, "saddle": {"charge": 1, "net_spin_μB": 2, "structure_in_r²SCAN": {"point_group_within_0.04_Å": "2/m", "in_words": "One Co lies between the sites, with 2 F at 1.78 Å and 2 Ca at 2.52 Å. The host's other largest moves are Ca by 0.60 Å, Ca by 0.60 Å, F by 0.56 Å and F by 0.56 Å. The largest moments, in μB, are 1.88 on Co.", "nearest_atoms_Å": ["Co 0.00 0.00 0.00", "F 0.29 -1.74 0.29", "F -0.29 1.74 -0.29", "Ca -1.78 0.11 -1.78", "Ca 1.78 -0.11 1.78"]}, "Bader_charges_and_volumes_in_r²SCAN": "Co +0.79 e and 15.0 Å³", "elastic_dipole_eV": {"r²SCAN": [12.6, 14.9, 12.6, -1.7, 6.0, -1.7], "HSE06": [12.5, 14.8, 12.5, -1.5, 6.2, -1.5], "PBEsol": [12.2, 14.4, 12.2, -1.3, 5.6, -1.3]}, "relaxation_volume_Å3": {"r²SCAN": 23.9, "HSE06": 25.5, "PBEsol": 24.0}, "relaxation_volume_with_the_Fermi_level_at_the_conduction_band_Å3": {"r²SCAN": 34.7, "HSE06": 37.7, "PBEsol": 34.8}}, "hop": {"largest_moves_between_its_ends": "Co by (2.7, 0.0, -2.7) Å", "barrier_eV": {"r²SCAN": 1.81, "HSE06": 1.7, "PBEsol": 1.66}, "migration_dipole_eV": {"r²SCAN": [7.2, 9.6, 7.2, -1.7, 6.0, -1.7], "HSE06": [7.2, 9.5, 7.2, -1.5, 6.2, -1.5], "PBEsol": [6.9, 9.0, 6.9, -1.3, 5.6, -1.3]}, "migration_volume_Å3": {"r²SCAN": 14.3, "HSE06": 15.3, "PBEsol": 14.1}, "slopes_of_the_barrier": {"meV_per_%_of_biaxial_strain": {"(0 0 1), (1 0 0)": {"r²SCAN": -127, "HSE06": -129, "PBEsol": -121}, "(0 1 0)": {"r²SCAN": -90, "HSE06": -95, "PBEsol": -87}}, "meV_per_%_of_strain_under_uniaxial_stress": {"[1 1 0], [0 1 1]": {"r²SCAN": -9, "HSE06": -11, "PBEsol": -11}, "[1 -1 0], [0 1 -1]": {"r²SCAN": -59, "HSE06": -56, "PBEsol": -51}, "[1 0 -1]": {"r²SCAN": 65, "HSE06": 68, "PBEsol": 60}, "[1 0 1]": {"r²SCAN": -112, "HSE06": -117, "PBEsol": -105}}}, "classical_rates_with_an_assumed_prefactor_of_1e13_per_s": {"at_400_°C": {"log10_of_hops_per_s": {"r²SCAN": -0.5, "HSE06": 0.2, "PBEsol": 0.6}, "factor_at_1_GPa_of_pressure": {"r²SCAN": 0.22, "HSE06": 0.19, "PBEsol": 0.22}, "range_of_the_methods_in_decades": 1.1}}}, "agreement_of_the_methods": "Each of the defect's volumes and slopes has 3 methods. Of the 11 that aren't close to zero, they agree on every sign, and their range is a median 8% of the largest size.", "series_in_r²SCAN": {"hydrostatic_pressure": {"volume_change_%": [-1.5, 0.0, 1.5], "pressure_GPa": [1.39, 0.0, -1.29], "lowest_form": {"mean_distance_from_Co_to_its_8_nearest_F_Å": [2.279, 2.287, 2.295]}, "saddle": {"mean_distance_from_Co_to_its_2_nearest_F_Å": [1.785, 1.785, 1.785]}, "barrier_eV": [1.928, 1.807, 1.689]}, "biaxial_strain_on_(0 0 1)_unless_another_is_named": {"strain_%": [-2.0, -1.0, 0.0, 1.0, 2.0], "stress_GPa": [-4.1, -1.99, 0.0, 1.87, 3.64], "volume_change_per_unit_strain": 1.44, "lowest_form": {"mean_distance_from_Co_to_its_8_nearest_F_Å": [2.272, 2.28, 2.287, 2.295, 2.303]}, "saddle": {"plane": ["(0 1 0)", "(0 1 0)", null, "(0 0 1)", "(0 0 1)"], "mean_distance_from_Co_to_its_2_nearest_F_Å": [1.786, 1.786, 1.785, 1.786, 1.788]}, "barrier_eV": [1.978, 1.895, 1.807, 1.676, 1.541]}, "uniaxial_stress_along_[1 1 0]_unless_another_is_named": {"strain_%": [-1.0, 0.0, 1.0], "stress_GPa": [-1.04, 0.0, 1.02], "volume_change_per_unit_strain": 0.38, "lowest_form": {"direction": ["[1 -1 0]", null, "[1 1 0]"], "mean_distance_from_Co_to_its_8_nearest_F_Å": [2.287, 2.287, 2.291]}, "saddle": {"direction": ["[1 0 -1]", null, "[1 0 1]"], "mean_distance_from_Co_to_its_2_nearest_F_Å": [1.783, 1.785, 1.783]}, "barrier_eV": [1.77, 1.807, 1.723]}}, "run_times": ["r²SCAN relaxation and search for lower states of the perfect supercell, in the DFT code (120 atoms): 142 s on 8 vCPUs (AMD EPYC).", "r²SCAN relaxation and search for lower states, in the DFT code (121 atoms): 312 s on 8 vCPUs (AMD EPYC 9755).", "r²SCAN relaxations and searches for lower states under strain of the perfect supercell, in the DFT code, 7 runs (120 atoms): 189 to 493 s each on 8 vCPUs (AMD EPYC, Intel Xeon).", "r²SCAN relaxations and searches for lower states under strain, in the DFT code (121 atoms): 2,154 s on 8 vCPUs (AMD EPYC 9755).", "r²SCAN saddle search and search for lower states, in the DFT code (121 atoms): 2,359 s on 8 vCPUs (AMD EPYC 9755).", "r²SCAN saddle searches and searches for lower states under strain, in the DFT code (121 atoms): 3,513 s on 8 vCPUs (AMD EPYC 9755).", "HSE06 relaxation and search for lower states of the perfect supercell, in the DFT code (120 atoms): 22 s on one H200.", "HSE06 relaxation and search for lower states, in the DFT code (121 atoms): 30 s on one H100.", "HSE06 saddle search and search for lower states, in the DFT code (121 atoms): 32 s on one H100.", "PBEsol relaxation and search for lower states of the perfect supercell, in the DFT code (120 atoms): 75 s on 8 vCPUs (AMD EPYC).", "PBEsol relaxation and search for lower states, in the DFT code (121 atoms): 294 s on 8 vCPUs (AMD EPYC 9755).", "PBEsol saddle search and search for lower states, in the DFT code (121 atoms): 206 s on 8 vCPUs (AMD EPYC 9755)."]}